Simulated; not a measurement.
{"formula": "NaNbO2F2", "space_group": "P2_1/c", "property": "lattice thermal conductivity", "of": {"temperature_K": 600}, "method": {"name": "the phonons' Boltzmann equation with three-phonon, four-phonon and isotope scattering, and wave-like tunnelling between branches, on forces from r²SCAN", "program": "The DFT code, phono3py 4.13 and FourPhonon 1.3, with our own scripts for the force constants", "known_error": "In our tests near 300 K, some in PBEsol, crystals that were too anharmonic for this method or had imaginary modes came out at 0.3 to 4 times the measured value."}, "notes": ["The crystal is taken as perfectly ordered, and any mixing of its elements on one kind of site, as in a solid solution, would usually lower the conductivity, and greatly if their masses differ widely.", "An element's sites are numbered in the order in which the structure lists them.", "Wavevectors q are in the reciprocal axes of the conventional cell.", "The remaining notes are on the crystal's structure and ground state.", "In a wide-gap oxide of Ti, V, Nb, Ta, Mo or W, the gap in r²SCAN is typically 0 to 15% below the measured edge of absorption, by our tests."], "caution": "Some of these results are doubtful; see the notes after them.", "structure": {"cell": {"a": 7.939, "b": 5.383, "c": 7.599, "beta": 101.64}, "sites": [["Na", "4e", 0.1444, 0.2239, 0.3748], ["Nb", "4e", 0.3447, 0.7309, 0.1789], ["O", "4e", 0.3224, 0.648, 0.9435], ["O", "4e", 0.4549, 0.0671, 0.7906], ["F", "4e", 0.1198, 0.5576, 0.1886], ["F", "4e", 0.1903, 0.0267, 0.1176]], "relaxed_in": "r²SCAN", "starting_structure": "a calculated one from the Materials Project"}, "values": {"conductivity_W_per_m_K": null}, "ground_state": {"method": "r²SCAN", "program": "dft", "energy_above_hull_meV_per_atom": 0, "magnetic_order": "none"}, "notes_on_the_results": {"notes": ["The conductivity isn't settled, since at 600 K the calculated widths of its phonons are on average 10.0% of their frequencies, and we trust this perturbation theory only up to 8%. The fitted force constants give no imaginary phonon.", "The solution itself came to 1.53 W/(m K), as a mean over directions. That and the figures below may be far off, and count as no values. In our tests, crystals that were too anharmonic mostly came out at 0.4 to 0.9 times their measured conductivities, but CuI at 4 times. The force constants were fitted to the forces in 70 randomly displaced supercells, with Born charges found by perturbation theory with r²SCAN.", "By direction, the solution came to 1.00 W/(m K) along a, 1.65 along b and 1.95 along c.", "The heat capacity is 2.93 MJ/(m³ K). In displacements as large as classical thermal motion's, the cubic forces are 24% of the harmonic ones. The strongest bonds set that figure, which says little of a loosely held atom. Over all the modes, most of which carry little heat, the phonons' widths are on average 10.0% of their frequencies. Four-phonon collisions make 23% of the scattering of those that carry the heat.", "Half of the heat is carried by phonons below 68 cm⁻¹, and nine tenths below 795, in a spectrum that reaches 936. Half is carried by free paths of over 2.3 nm, in modes that hold 1.8% of the heat capacity. Half is carried by phonons that are faster than 2.5 km/s, and half by those that live longer than 0.87 ps. These medians follow whichever modes still carry the heat, so more scattering can raise them.", "By frequency, in steps of 100 cm⁻¹ from zero, the shares of the heat are 57, 13, 3, 2, 2, 3, 5, 5 and 9%, with 1% above 900. By branch, counted from the lowest at each wavevector, the first 6 carry 17, 18, 17, 3, 1 and 1%, and the other 66 together 44%.", "These are the 8 modes with the largest shares of the heat on this mesh of 225 wavevectors, each with its number of equivalent wavevectors, its frequency, speed and lifetime, and their joint share: branch 2 at q = (1/5, 0, 0), ×2, 21 cm⁻¹, 2.3 km/s, 16 ps, 2.5%; branch 1 at q = (0, 0, 1/5), ×2, 22 cm⁻¹, 2.5 km/s, 12 ps, 2.2%; branch 3 at q = (0, 1/9, 0), ×2, 35 cm⁻¹, 4.9 km/s, 3.8 ps, 1.9%; branch 3 at q = (0, 0, 1/5), ×2, 49 cm⁻¹, 5.6 km/s, 2.0 ps, 1.9%; branch 2 at q = (0, 1/9, 1/5), ×4, 38 cm⁻¹, 3.1 km/s, 3.9 ps, 1.9%; branch 2 at q = (0, 1/9, 0), ×2, 22 cm⁻¹, 3.2 km/s, 8.2 ps, 1.8%; branch 2 at q = (1/5, 1/9, 0), ×4, 29 cm⁻¹, 2.7 km/s, 5.0 ps, 1.7%; branch 3 at q = (1/5, 0, −1/5), ×2, 52 cm⁻¹, 5.0 km/s, 2.3 ps, 1.6%. The modes nearest Γ also stand for the longer waves that the mesh misses, so their shares, and those of the lowest frequencies, depend on the mesh. The four-phonon rates are sampled at random, so the lifetime and share of a mode that is scattered mostly that way can be far off.", "It would be 17% higher without four-phonon scattering, the same with one isotope of each element, and the same by relaxation times, which treat every collision as resisting the flow. Tunnelling between modes gives 49% of it, or 0.75 W/(m K), which is left out of the shares of the heat above. Our own correction for the longest sound waves, which phono3py's mesh samples poorly, gives 6% of the conductivity. In grains of 100 nm, whose walls scatter every phonon, it is 1.48 W/(m K), or 97% as much. That includes 0.75 W/(m K) of tunnelling, which was calculated again with the walls' scattering added to the modes' widths. Of the heat in those grains, tunnelling aside, half is carried below 76 cm⁻¹ and nine tenths below 804, and the lowest three branches carry 48%. With tunnelling, the conductivity within such a grain is 0.97 W/(m K) along a, 1.61 along b and 1.89 along c. Tunnelling isn't calculated again for the mean values without four-phonon scattering and with one isotope of each element, but is held at 0.75 W/(m K).", "By the fitted force constants, the lowest optical mode at Γ is 54 cm⁻¹, with 41% of its kinetic energy on F (23% on F2 and 18% on F1), 37% on Na and 15% on Nb; and the lowest mode of the waves that double the cell, at q = (1/2, 0, 0), is 20 cm⁻¹, moving the atoms mostly along b, with 52% of its kinetic energy on Nb, 19% on O (10% on O2), 17% on F (10% on F2) and 12% on Na. Under 40 cm⁻¹ the fit can be off by tens of cm⁻¹, and can hide a weak instability. A mode can be low because its atoms are heavy, so these shares needn't show which atom is held most loosely.", "At 600 K its phonons are strongly damped. Heat then also shifts their frequencies, which is left out, and can change the value by a third or more.", "A separate calculation of its harmonic spectrum, by frozen waves, found no imaginary mode at its own wavevectors."]}, "run_times": {"this_property": ["Drawing of randomly displaced supercells: 3 s on 4 vCPUs (Intel Xeon).", "r²SCAN single point, 74 runs: from 7 s (72 atoms, 4 k-points) to 31 s (120 atoms, 2×2×2 k-mesh) on 16 vCPUs (AMD EPYC), summing to 16 min.", "r²SCAN DFPT permittivity and Born charges with their ground state (24 atoms, 32 k-points, further k-points of its own for the field's response): 20 s on 16 vCPUs (AMD EPYC).", "phono3py and FourPhonon, phonon Boltzmann transport with three-phonon scattering and randomly sampled four-phonon processes, after a fit of force constants to given forces (24 atoms, 225 three-phonon q-points): 7.4 min on 16 vCPUs (AMD EPYC).", "Together these used 6.4 vCPU-hours."]}}